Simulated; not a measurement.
{"formula": "BaCoOS", "space_group": "Cmcm", "property": "dielectric response", "method": {"name": "r²SCAN finite displacements for the vibrations and the Born charges, by forces and Berry phases, and HSE06 perturbation theory for the electronic permittivity, at 0 K, in its magnetic order and averaged over that order's domains", "program": "dft", "known_error": "In our tests of this method on magnetic insulators in which HSE06 gave a value, most of them with a U, the electronic permittivity was typically 5% from the measured one (12 crystals, whose mean errors reached 10%), and the static one typically 7% (15, many measured at room temperature, whose mean errors reached 21%)."}, "notes": ["Perturbation theory here doesn't take r²SCAN with spin, so the electronic permittivity is HSE06's, on the same structure.", "The indices and the reflectance, at normal incidence, hold well below the gap and above the vibrations, and the polarisability is by Clausius and Mossotti's relation. A single permittivity is a mean over directions, and the single index and the reflectance follow from the mean electronic permittivity. The principal indices are listed lowest first, and the birefringence is their spread.", "Tensors have x along a and y in the plane of a and b, and a Born tensor is that of the atom at its site's listed position, with a row for each direction of the field.", "The listed frequencies are harmonic, at Γ and transverse, with each degenerate set given once. Stability away from Γ wasn't calculated.", "The remaining notes are on the crystal's structure and ground state.", "r²SCAN can choose the wrong magnetic order, or give one to a crystal that really has none.", "r²SCAN puts the magnetic metals Cr, Fe and Co too low in energy beside many of their compounds, so this crystal's energy above the hull may be too high."], "caution": "Some of these results are doubtful; see the notes after them.", "structure": {"cell": {"a": 3.961, "b": 12.708, "c": 6.089}, "sites": [["Ba", "4c", 0, 0.386, 0.25], ["Co", "4c", 0, 0.0939, 0.25], ["O", "4a", 0, 0, 0], ["S", "4c", 0, 0.6874, 0.25]], "relaxed_in": "r²SCAN", "starting_structure": "a calculated one from the Materials Project"}, "values": {"static_permittivity": 13.9, "electronic_permittivity": 5.05, "ionic_permittivity": 8.86, "refractive_index": 2.25, "principal_refractive_indices": [2.198, 2.221, 2.319], "birefringence": 0.121, "reflectance_below_the_gap": 0.147, "electronic_polarisability_Å3_per_formula_unit": 10.5, "static_permittivity_tensor": [[14.4, 0, 0], [0, 13.2, 0], [0, 0, 14.1]], "electronic_permittivity_tensor": [[5.38, 0, 0], [0, 4.93, 0], [0, 0, 4.83]], "born_charges_e": [{"site": "Ba", "mean": 2.84, "tensor": [[2.64, 0, 0], [0, 3.01, 0], [0, 0, 2.86]]}, {"site": "Co", "mean": 1.93, "tensor": [[1.76, 0, 0], [0, 1.51, 0], [0, 0, 2.52]]}, {"site": "O", "mean": -2.6, "tensor": [[-1.79, 0, 0], [0, -2.47, -0.49], [0, -1.41, -3.56]]}, {"site": "S", "mean": -2.16, "tensor": [[-2.61, 0, 0], [0, -2.05, 0], [0, 0, -1.82]]}], "infrared_active_frequencies_cm-1": [99, 116, 132, 162, 201, 203, 264, 291, 313, 467, 619], "permittivity_that_each_adds": [0.78, 1.44, 1.84, 0.13, 1.33, 1.08, 0.64, 0.17, 0.48, 0.86, 0.11], "other_optical_frequencies_cm-1": [72, 83, 92, 129, 182, 199, 209, 238, 291, 319], "highest_polar_longitudinal_frequency_cm-1": 644}, "ground_state": {"method": "r²SCAN", "program": "dft", "energy_above_hull_meV_per_atom": 15, "magnetic_order": "antiferromagnetic"}, "notes_on_the_results": {"notes": ["Of the 8.86 that the ions add to the mean permittivity, 1.84 comes from the vibration at 132 cm⁻¹ (kinetic energy 44% Ba, 31% Co and 17% S), 1.44 from that at 116 cm⁻¹ (44% Ba, 35% Co and 16% S) and 1.33 from that at 201 cm⁻¹ (53% S, 27% O and 16% Co). The lowest vibration that adds 0.1 or more is at 99 cm⁻¹ (38% O, 36% Co and 22% Ba), and adds 0.78. The polar vibrations' mean frequency, weighted by what each adds and taken over inverse squares, is 153 cm⁻¹.", "The lowest optical vibration's kinetic energy is 96% Ba, and the highest one's 94% O.", "Where the gap without exact exchange is narrow or closed, as it is here, HSE06's electronic permittivity can be far off.", "The structure's symmetry forbids piezoelectricity.", "For comparison, the crystal was relaxed again and calculated wholly in PBEsol, with a U of 3.32 eV on Co. Its volume there is 2.7% smaller. That gives a mean electronic permittivity of 6.63 and a static one of 16.2, with the lowest vibration at 72 cm⁻¹. That relaxation, and any run in PBEsol with phonons or Berry phases, count in this record's times, but not in its values.", "The remaining notes are on the crystal's structure and ground state.", "Without a U, the gap in r²SCAN of a compound with moments on an open d shell can be several times too narrow."]}, "run_times": {"this_property": ["r²SCAN finite-difference Γ-point phonons with their ground state (16 atoms, 80 k-points, spin-polarised): 23 min on 16 vCPUs (AMD EPYC).", "r²SCAN single point with Berry-phase polarisation, 16 runs (16 atoms, 180 k-points, spin-polarised): 1.8 to 5.8 min each on 16 vCPUs (AMD EPYC), summing to 54 min.", "HSE06 single point (16 atoms, 24 k-points, spin-polarised): 30 s on 16 vCPUs (AMD EPYC).", "HSE06 DFPT permittivity and Born charges with their ground state (16 atoms, 24 k-points, spin-polarised): 24 min on 32 vCPUs (AMD EPYC).", "PBEsol+U single point, 4 runs (16 atoms, spin-polarised): from 9 s (3×3×3 k-mesh, light settings) to 13 s (36 k-points) on 4 vCPUs (AMD EPYC), summing to 43 s.", "PBEsol+U single point (16 atoms, 120 k-points, spin-polarised): 14 s on 16 vCPUs (AMD EPYC).", "PBEsol+U search for the lowest filling of the orbitals, 2 runs (16 atoms, 12 k-points, spin-polarised, light settings): 6 to 24 s each on 4 vCPUs (AMD EPYC).", "PBEsol+U relaxation (16 atoms, 36 k-points, spin-polarised, 6 steps): 12 s on 16 vCPUs (AMD EPYC).", "PBEsol+U single point with band energies, 3 runs (16 atoms, 120 k-points, spin-polarised): from 14 s (bands at 15 k-points) to 24 s (bands at 97 k-points) on 16 vCPUs (AMD EPYC), summing to 60 s.", "PBEsol+U DFPT Γ-point phonons, permittivity and Born charges with their ground state (16 atoms, 60 k-points, 144-point k-mesh for the field's response in a reduced basis, spin-polarised): 32 min on 16 vCPUs (AMD EPYC).", "Together these used 43 vCPU-hours."]}}